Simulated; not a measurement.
{"formula": "Mg2Ga2S5", "space_group": "P-3m1", "property": "relaxed structure and formation energy", "method": {"name": "r²SCAN+rVV10", "program": "dft", "known_error": "On layered crystals in our tests, it missed measured formation enthalpies by 0.08 eV per atom and volumes by 1.9% on average. Its competing phases and elements may have used any of our builds. Put on one zero, their energies agreed within 0.13 meV per atom in nine of ten, but about one magnetic run in fifty ended in another state."}, "notes": ["A learned potential took the relaxation's first steps, and DFT finished it. No distortion of lower symmetry was looked for, except any that an order of spins or orbitals brings, so the crystal may be unstable against one.", "The hull is built from a list of measured and predicted phases of these elements, in the same method. Most of those were relaxed by a learned potential and then loosely by DFT, which in a few left the potential's cell as it was.", "A label such as S1 counts that element's sites, in the structure's order.", "The formation energy is relative to hcp Mg, α-Ga and orthorhombic S₈.", "Our list of phases has no other structure of this formula, so none was compared.", "The gap in r²SCAN+rVV10 is typically 20 to 30% too narrow, by our tests."], "structure": {"cell": {"a": 3.691, "c": 15.213}, "sites": [["Mg", "2d", "1/3", "2/3", 0.0993], ["Ga", "2d", "1/3", "2/3", 0.6693], ["S", "1a", 0, 0, 0], ["S", "2d", "1/3", "2/3", 0.3957], ["S", "2d", "1/3", "2/3", 0.8126]], "relaxed_in": "r²SCAN+rVV10", "before_relaxation": {"source": "a calculated one from the Materials Project", "space_group": "P-3m1", "cell": {"a": 3.704, "c": 15.356}, "sites": [["Mg", "2d", "1/3", "2/3", 0.0992], ["Ga", "2d", "1/3", "2/3", 0.6716], ["S", "1a", 0, 0, 0], ["S", "2d", "1/3", "2/3", 0.3927], ["S", "2d", "1/3", "2/3", 0.8135]]}}, "values": {"formation_energy_eV_per_atom": -1.217, "energy_above_hull_meV_per_atom": 8, "cohesive_energy_eV_per_atom": 4.0, "band_gap_eV": 1.81, "gap_is_direct": true, "least_direct_gap_eV": 1.81, "density_g_per_cm3": 3.22, "volume_Å3_per_atom": 19.94, "magnetic_order": "none", "dimensions_of_bonding": 2, "is_polar": false, "nearest_neighbours_Å": {"Ga–S": 2.18, "Mg–S": 2.52}, "neighbours": {"Mg": "6 S (3 at 2.52 and 3 at 2.61 Å) [MgS₆ octahedron, angles 88 to 94°]", "Ga": "4 S (1 at 2.18 and 3 at 2.35 Å) [GaS₄ tetrahedron, angles 104 to 115°]", "S1": "6 Mg at 2.61 Å", "S2": "3 Ga at 2.35 Å", "S3": "1 Ga at 2.18 Å and 3 Mg at 2.52 Å"}, "shortest_distances_of_other_pairs_Å": {"Mg–Mg": 3.69, "Ga–Ga": 3.69}, "lowest_mixture_of_other_formulas": [{"formula": "MgGa2S4", "space_group": "C2/c", "share_of_atoms": 0.778, "formation_energy_eV_per_atom": -1.089, "structure_is_from": "the Materials Project"}, {"formula": "MgS", "space_group": "Fm-3m", "share_of_atoms": 0.222, "formation_energy_eV_per_atom": -1.699, "structure_is_from": "the Materials Project"}], "energy_above_that_mixture_meV_per_atom": 8}, "notes_on_the_results": {"notes": ["Through its 6 S, Mg shares edges with 9 Mg, and corners with 3 Mg (Mg–S–Mg 180°) and 3 Ga. Through its 4 S, Ga shares corners with 3 Mg and 6 Ga (Ga–S–Ga 104°).", "The strongest bonds, judged by their lengths, form layers, and the shortest contact between those is S–S at 3.82 Å.", "No moments survive from a start with parallel spins.", "The band gap is direct, at Γ."]}, "run_times": {"relaxation_and_ground_state": ["r²SCAN+rVV10 single point (9 atoms, 72 k-points, spin-polarised): 4 s on 4 vCPUs (AMD EPYC 9R45).", "r²SCAN+rVV10 relaxation, 2 runs (9 atoms): 7 s (300 k-points, 2 steps) and 11 s (72 k-points, 7 steps) on 4 vCPUs.", "r²SCAN+rVV10 single point with band energies, 2 runs (9 atoms, 72 k-points): 7 s (bands at 4 k-points) and 14 s (bands at 73 k-points) on 4 vCPUs (Intel Xeon).", "Together these used 2.9 vCPU-minutes."]}}